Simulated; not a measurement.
{"formula": "GdCr3(BO3)4", "space_group": "R32", "property": "lattice thermal conductivity", "of": {"temperature_K": 600}, "method": {"name": "the phonons' Boltzmann equation with three-phonon, four-phonon and isotope scattering but none by spins, and wave-like tunnelling between branches, on forces from r²SCAN+U", "program": "The DFT code, phono3py 4.13 and FourPhonon 1.3, with our own scripts for the force constants", "known_error": "In our test of r²SCAN near 300 K on 44 crystals that are bonded in three dimensions, it lay typically 13% above single crystals' measured values and 50% above polycrystals', and one in ten was off by a factor of 2. None of those was a metal or a magnet, or held hydrogen."}, "notes": ["The crystal is taken as perfectly ordered, and any mixing of its elements on one kind of site, as in a solid solution, would usually lower the conductivity, and greatly if their masses differ widely.", "The conductivity is a mean over directions, for the perfect lattice as it is at 0 K, whether or not that survives to this temperature.", "The force constants were fitted to the forces in 70 randomly displaced supercells, with Born charges found by perturbation theory with PBEsol+U, on the crystal as relaxed in that, with a U of 2.8 eV on Cr.", "The forces are those of the ferromagnetic state that was calculated, at 0 K. Heat that the spins carry is left out, and so is their scattering of phonons. That scattering would lower the lattice's part, above all where the spins are disordered. In our test at 300 K, MnF₂, MnO and MnTe, and NiO and Fe₂O₃ with a U, came out at 0.7 to 1.4 times their measured conductivities, but Cr₂O₃ at 3.4 times.", "The strongest bonds set the cubic forces' share, which says little of a loosely held atom.", "The carriers' medians are weighted by the heat that each mode carries, and that of the free path needn't be the product of the other two. These medians follow whichever modes still carry the heat, so more scattering can raise them.", "Branches are counted from the lowest at each wavevector.", "The phonons' mesh has 375 wavevectors, and a listed mode's share of the heat is that of all its equivalent wavevectors together. The modes nearest Γ also stand for the longer waves that the mesh misses, so their shares, and those of the lowest frequencies, depend on the mesh. The four-phonon rates are sampled at random, so the lifetime and share of a mode that is scattered mostly that way can be far off.", "Tunnelling between branches is in the conductivity, and is left out of the shares of the heat and of the medians.", "An element's sites are numbered in the order in which the structure lists them.", "The heat capacity and the diffusivity too are the vibrations' alone.", "Wavevectors q are in the reciprocal axes of the conventional cell.", "The remaining notes are on the crystal's structure and ground state.", "In our tests on oxides, the gap in r²SCAN with a U missed measured ones by 0.5 eV on average, and was about as often too wide as too narrow.", "r²SCAN+U can choose the wrong magnetic order, or give one to a crystal that really has none."], "structure": {"cell": {"a": 9.497, "c": 7.505}, "sites": [["Gd", "3a", 0, 0, 0], ["Cr", "9d", 0.4448, 0, 0], ["B", "3b", 0, 0, 0.5], ["B", "9e", 0.5567, 0, 0.5], ["O", "9e", 0.145, 0, 0.5], ["O", "9e", 0.4112, 0, 0.5], ["O", "18f", 0.0289, 0.8139, 0.1832]], "relaxed_in": "r²SCAN+U (U = 1 eV on Cr)", "starting_structure": "a calculated one from the Materials Project"}, "values": {"conductivity_W_per_m_K": 4.0, "conductivity_by_axis_W_per_m_K": {"a": 4.0, "b": 4.0, "c": 4.2}, "isotopically_pure_conductivity_W_per_m_K": 4.1, "conductivity_in_100_nm_grains_W_per_m_K": 3.5, "frequency_below_which_heat_is_carried_in_100_nm_grains_cm-1": {"50%": 117, "90%": 306}, "percent_of_heat_by_the_lowest_three_branches_in_100_nm_grains": 45, "lattice_thermal_diffusivity_mm2_per_s": 1.1, "isochoric_heat_capacity_MJ_per_m3_K": 3.56, "heat_carriers": {"median_free_path_nm": 7.2, "median_speed_km_per_s": 2.9, "median_lifetime_ps": 2.6, "percent_of_heat_capacity_that_carries_half_the_heat": 2.0}, "frequency_below_which_heat_is_carried_cm-1": {"50%": 94, "90%": 285}, "percent_of_heat_by_frequency_cm-1": {"0 to 50": 21, "50 to 100": 31, "100 to 150": 17, "150 to 200": 13, "200 to 250": 5, "250 to 300": 5, "300 to 350": 3, "350 to 400": 1, "over 400": 5}, "percent_of_heat_by_branch": {"1": 20, "2": 21, "3": 11, "4": 7, "5": 9, "6": 7, "7 to 60": 25}, "modes_that_carry_the_most_heat": [{"branch": 2, "at": "q = (1/5, 0, 0)", "equivalent_wavevectors": 6, "frequency_cm-1": 39, "speed_km_per_s": 4.7, "lifetime_ps": 18, "percent_of_heat": 6.7}, {"branch": 1, "at": "q = (1/5, 0, 0)", "equivalent_wavevectors": 6, "frequency_cm-1": 28, "speed_km_per_s": 3.6, "lifetime_ps": 18, "percent_of_heat": 4.0}, {"branch": 3, "at": "q = (0, 0, 1/5)", "equivalent_wavevectors": 2, "frequency_cm-1": 59, "speed_km_per_s": 5.8, "lifetime_ps": 14, "percent_of_heat": 3.4}, {"branch": 2, "at": "q = (1/5, 0, 1/5)", "equivalent_wavevectors": 6, "frequency_cm-1": 46, "speed_km_per_s": 3.5, "lifetime_ps": 14, "percent_of_heat": 2.7}, {"branch": 3, "at": "q = (1/5, 0, 0)", "equivalent_wavevectors": 6, "frequency_cm-1": 66, "speed_km_per_s": 6.1, "lifetime_ps": 3.9, "percent_of_heat": 2.6}, {"branch": 1, "at": "q = (0, 1/5, 1/5)", "equivalent_wavevectors": 6, "frequency_cm-1": 47, "speed_km_per_s": 3.5, "lifetime_ps": 11, "percent_of_heat": 2.3}, {"branch": 2, "at": "q = (0, 1/5, 1/5)", "equivalent_wavevectors": 6, "frequency_cm-1": 57, "speed_km_per_s": 3.9, "lifetime_ps": 7.2, "percent_of_heat": 1.9}, {"branch": 1, "at": "q = (1/5, 1/5, 1/5)", "equivalent_wavevectors": 12, "frequency_cm-1": 54, "speed_km_per_s": 3.4, "lifetime_ps": 5.7, "percent_of_heat": 1.7}], "heat_capacity_weighted_anharmonic_linewidth_percent_of_frequency": 2.4, "cubic_forces_at_classical_thermal_displacements_percent_of_harmonic": 17, "four_phonon_percent_of_heat_carrying_phonons_scattering": 18, "tunnelling_percent_of_conductivity": 19}, "ground_state": {"method": "r²SCAN+U", "program": "dft", "energy_above_hull_meV_per_atom": 9, "magnetic_order": "ferromagnetic"}, "notes_on_the_results": {"notes": ["The conductivity would be 21% higher without four-phonon scattering, and unchanged in the relaxation-time approximation.", "Our own correction for the longest sound waves, which phono3py's mesh samples poorly, gives 10% of the conductivity.", "The grains' walls are taken to scatter every phonon. The conductivity in grains includes 0.79 W/(m K) of tunnelling, which was calculated again with the walls' scattering added to the modes' widths.", "Tunnelling isn't calculated again for the mean values without four-phonon scattering and with one isotope of each element, but is held at 0.78 W/(m K).", "By the fitted force constants, the lowest optical mode at Γ is 65 cm⁻¹, with 47% of its kinetic energy on Gd, 38% on O (17% on O2 and 17% on O3) and 12% on Cr; and the lowest mode of the waves that double the cell, at q = (1/2, 0, 1/2), is 58 cm⁻¹, with 68% of its kinetic energy on Gd and 20% on O (13% on O3). A mode can be low because its atoms are heavy, so these shares needn't show which atom is held most loosely.", "A separate calculation of its harmonic spectrum, by frozen waves, found no imaginary mode at its own wavevectors."]}, "run_times": {"this_property": ["Drawing of randomly displaced supercells: 2 s on 4 vCPUs (AMD EPYC).", "r²SCAN+U single point, 74 runs (spin-polarised): from 8 s (60 atoms, 4 k-points) to 43 s (100 atoms, 9 k-points) on 16 vCPUs, summing to 27 min.", "PBEsol+U single point, 2 runs (20 atoms, spin-polarised): 9 s (54 k-points) and 31 s (6×6×6 k-mesh) on 4 vCPUs (AMD EPYC).", "PBEsol+U relaxation (20 atoms, 54 k-points, spin-polarised, 6 steps): 25 s on 4 vCPUs (AMD EPYC).", "PBEsol+U single point with band energies, 2 runs (20 atoms, 6×6×6 k-mesh, spin-polarised): 13 s (bands at 25 k-points) and 18 s (bands at 63 k-points) on 16 vCPUs (AMD EPYC).", "PBEsol+U DFPT permittivity and Born charges with their ground state (20 atoms, 100 k-points, further k-points of its own for the field's response, spin-polarised): 41 s on 16 vCPUs (AMD EPYC).", "phono3py and FourPhonon, phonon Boltzmann transport with three-phonon scattering and randomly sampled four-phonon processes, after a fit of force constants to given forces (20 atoms, 375 three-phonon q-points): 3.7 min on 16 vCPUs (Intel Xeon).", "Together these used 8.5 vCPU-hours."]}}